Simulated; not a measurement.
{"formula": "ZnSnN2", "space_group": "I-42d", "property": "doping limits", "method": {"name": "r²SCAN supercells of the charged native defects, at one k-point, corrected for their size, and set against HSE06's band edges", "program": "VASP 6.6.1, with our DFT code for the band edges and the permittivity, and pydefect 0.10.1 for the correction", "known_error": "Where two crystals' limits differed by 0.75 eV or more, the one with the lower value had reached the higher measured carrier density in 26 of 26 p-type pairs, mostly against three oxides, and 36 of 47 n-type ones, and in wide gaps the limits can be too hopeful by 0.7 eV or more."}, "notes": ["A limit is the Fermi level at which the first of these native defects costs nothing, and says nothing of whether a dopant dissolves or is shallow."], "caution": "The crystal's structure or ground state is in some doubt; see the notes after the results.", "values": {"host_band_gap_eV": 1.17, "p_type_limit_above_valence_band_eV": 0.91, "n_type_limit_below_conduction_band_eV": -1.12, "growth_for_these_limits": "the one that needs the least gas"}, "structure": {"cell": {"a": 4.745, "c": 9.575}, "sites": [["Zn", "4a", 0, 0, 0], ["Sn", "4b", 0, 0, 0.5], ["N", "8d", 0.2468, 0.25, 0.125]], "relaxed_in": "r²SCAN", "starting_structure": "a calculated one from the Open Quantum Materials Database"}, "ground_state": {"method": "r²SCAN", "program": "our DFT code", "energy_above_hull_meV_per_atom": 8, "magnetic_order": "none"}, "notes_on_the_results": {"notes": ["The limits are from vacancies of Zn, Sn and N; interstitial Zn, Sn and N; the antisites N on Zn, N on Sn, Zn on N, Sn on N, Sn on Zn and Zn on Sn. Net charges are in brackets, with any spin. With its electrons paired, each is taken at its usual charges, or, if it has none, at growing charges of both signs, up to one that is too great for it, and beyond 4 only as far as its ions' full charges lead. Unpaired electrons are tried where one of those states has a level for them. A listed state needn't be the defect's stable one anywhere in the gap, and at a high charge may include carriers that the host traps beside it. The supercell has 64 atoms, and its images lie 9.5 Å apart. There, at one mean-value k-point, away from Γ, VASP relaxed 112 defect structures with PBEsol, and then, with r²SCAN, each defect's best at each charge that it held. A relaxation stops, often at its first step in the second functional, once it is predicted to gain under 4 meV more in the first or 8 meV in the second, and that gain is counted. One that runs out of steps may have up to 50 meV left. The size correction (after Kumagai and Oba) uses a static permittivity of 12.5 to 12.8 by axis, from our DFT code's perturbation theory with r²SCAN. That functional gives this crystal a direct gap of only 0.39 eV, so the permittivity is a rough one, from a coarse k-mesh that avoids the points of high symmetry.", "Aligned by the mean electrostatic potential, HSE06's valence-band top lies 0.58 eV below r²SCAN's, and its conduction-band bottom 0.19 eV above r²SCAN's, whose gap is 0.41 eV with the supercell's settings. These values leave out spin–orbit coupling, which hardly changes the ground state's gap. The chemical potentials are bounded by the crystal's competing phases, calculated in our DFT code with r²SCAN at 0 K, and by N₂ at 1000 K and 1 bar, with free energies from CODATA and the NIST-JANAF tables. Any lower form of its own formula is ignored.", "p-type limit: 0.91 eV, counted from the valence-band top into the gap. With the Fermi level there, Sn on Zn (2+) costs nothing. This is with chemical potentials, counted from the elements at 0 K, of 0.00 eV for Zn, 0.00 eV for Sn and −0.16 eV for N, in equilibrium with elemental Sn and elemental Zn. By these energies the crystal can't form from N₂ at 1000 K and 1 bar (−1.03 eV for N), so the growth that needs the least of that gas is taken, whether or not it is the best. For p-type doping it is usually the worst.", "In that growth, with the Fermi level at the valence-band top, the formation energies, in the order in which the donors would pin it, are −1.81 eV for Sn on Zn (2+), −0.34 eV for the N vacancy (+), −0.16 eV for interstitial Zn (2+), −0.18 eV for Zn on N (3+), −0.14 eV for interstitial Sn (4+), 1.38 eV for Sn on N (5+), 0.83 eV for Zn on N (2+, spin 1/2), 1.76 eV for Sn on N (4+, spin 1/2), 1.72 eV for interstitial N (3+), 1.96 eV for Sn on N (3+), 1.61 eV for interstitial N (2+, spin 1/2), 2.70 eV for interstitial Sn (3+, spin 1/2), 2.67 eV for Sn on N (2+, spin 1/2), 4.41 eV for N on Zn (3+), 3.87 eV for interstitial Sn (2+), 2.11 eV for Zn on N (+), 4.52 eV for N on Sn (2+, spin 1/2), 2.36 eV for interstitial N (+, spin 1), 5.08 eV for N on Zn (2+, spin 1/2), 3.52 eV for Sn on N (+), 5.14 eV for N on Zn (+) and 5.50 eV for N on Sn (+). Where a defect costs more at a greater charge, by these energies it never takes that charge with the Fermi level in the gap. Sn on Zn (2+) has 4 N at 2.07 Å, where Zn had 4 N at 2.05 Å.", "n-type limit: −1.12 eV, counted from the conduction-band bottom into the gap, and so inside the band. Only with the Fermi level there would Zn on Sn (2−) cost nothing. This is in the same growth.", "In that growth, with the Fermi level at the conduction-band bottom, the formation energies, in the order in which the acceptors would pin it, are 2.25 eV for Zn on Sn (2−), 5.03 eV for the Zn vacancy (2−), 10.32 eV for the Sn vacancy (4−), 2.71 eV for the N vacancy (−), 2.82 eV for Zn on Sn (−, spin 1/2), 8.64 eV for the Sn vacancy (3−, spin 1/2), 9.37 eV for interstitial N (3−), 10.12 eV for N on Sn (3−), 10.15 eV for N on Zn (3−), 7.61 eV for interstitial N (2−, spin 1/2), 7.62 eV for the Sn vacancy (2−, spin 1), 8.80 eV for N on Sn (2−, spin 1/2), 4.98 eV for Zn on N (−), 5.30 eV for interstitial N (−), 5.63 eV for the Zn vacancy (−, spin 1/2), 5.88 eV for Sn on N (−), 6.95 eV for the Sn vacancy (−, spin 3/2), 7.18 eV for N on Zn (−) and 7.61 eV for N on Sn (−). Where a defect costs more at a greater charge, by these energies it never takes that charge with the Fermi level in the gap. Zn on Sn (2−) has 4 N at 2.03 Å, where Sn had 4 N at 2.07 Å.", "The N vacancy (3+), the N vacancy (2+), N on Zn (4+), N on Sn (3+), Zn on N (5+), Zn on N (4+), Sn on N (7+) and Sn on N (6+) are left out, since each doesn't hold that charge here, and takes electrons from the valence band or from distant atoms. The N vacancy (3−), the N vacancy (2−), N on Zn (5−), N on Zn (2−), N on Zn (4−), N on Sn (5−), N on Sn (4−), Zn on N (3−), Zn on N (2−), Sn on N (3−) and Sn on N (2−) are left out, since each doesn't hold that charge here, and gives electrons to the conduction band or to distant atoms. Whether a defect holds a charge was tested only in PBEsol or r²SCAN, so a state that is left out might be held with the Fermi level between r²SCAN's band edge and HSE06's. The n-type limit lies beyond r²SCAN's own band edge, so such a state could pin the Fermi level sooner. A hole or an electron in a wide orbital that is made of a band's own states is taken to move with that band's edge from r²SCAN to HSE06. The formation energies above include that change, which is 0.37 eV for the N vacancy (−), 0.58 eV for the Zn vacancy (−, spin 1/2), 0.37 eV for the Sn vacancy (4−), 0.37 eV for N on Sn (3−), 0.19 eV for N on Sn (2−, spin 1/2) and 0.58 eV for Zn on Sn (−, spin 1/2). Far inside a band, a charge state that wasn't calculated can form first. So may one that the defect doesn't hold at the band's edge. Such a limit can therefore be too hopeful, by up to about 1 eV.", "The remaining notes are on the crystal's structure and ground state.", "The crystal lies 8 meV per atom above another structure of this formula, one from the Materials Project in space group Pna2_1.", "In r²SCAN, a gap as narrow as this crystal's is often half the real one, or less."]}, "run_times": {"this_property": ["Our DFT code, r²SCAN single point (8 atoms, 75 k-points): 5 s on 4 vCPUs (AMD EPYC).", "Our DFT code, HSE06 single point (8 atoms, 147 k-points): 7.5 min on 16 vCPUs (AMD EPYC).", "Our DFT code, r²SCAN single point with band energies (8 atoms, 6×6×6 k-mesh, bands at 4 k-points): 9 s on 4 vCPUs (AMD EPYC).", "Our DFT code, r²SCAN DFPT permittivity and Born charges with their ground state (8 atoms, 75 k-points): 3.1 min on 4 vCPUs (AMD EPYC).", "Our DFT code, r²SCAN DFPT Γ-point phonons with their ground state (8 atoms, 75 k-points): 10 min on 4 vCPUs (AMD EPYC).", "pydefect, finite-size charge corrections, 157 runs: 2 to 3 s each on 4 vCPUs, summing to 6.4 min.", "Its runs, timed or not, include those on the perfect crystal, and any on an element, but not those behind its hull of competing phases."]}}